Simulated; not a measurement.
{"formula": "Cs2ZnTe2", "space_group": "Ibam", "property": "orbital make-up of the electronic states", "method": {"name": "r²SCAN+rVV10, with Löwdin's projections of the states", "program": "our DFT code", "known_error": "In our tests on 61 crystals, our DFT code and VASP agreed within 0.05 eV on a centre and 1 point on a share nine times in ten, but another choice of orbitals often changes a share by 10 to 60% of itself, and typically moves a centre by 0.1 eV, or by 0.3 for an early metal's d and 0.7 for a metal's p."}, "notes": ["Our DFT code projects the states on free atoms' orbitals, made orthogonal by Löwdin's method, and our own script averages over energy, so counts and shares are approximate.", "A shell's centre is the mean energy of the middle 80% of its filled states, over all its element's atoms, and its marks are the means around their 10% and 90% points. Its count includes its share of the bonds, so a formally empty shell has one too.", "In our tests against measurement (in arXiv:1505.05245 and arXiv:2007.11150), r²SCAN put the d states of Zn and Cd 1.6 to 3.2 eV too high.", "Energies are from the valence-band top, and states are counted down to −17 eV. A shell may have gaps between its marks, so its centre is a mean and needn't be a level. Weight in a distant band can pull a mark far out, and the centre too.", "The shares of the highest filled and the lowest empty state are means over any states that are degenerate with them. Those within 0.3 eV can differ, since a flatter band nearby can outweigh that state.", "The empty d shell of Cs isn't projected on, so the other atoms' shares take in part of that weight.", "These states are calculated without spin–orbit coupling, which would split Cs 5p and Te 5p.", "The remaining notes are on the crystal's structure and ground state.", "The gap in r²SCAN+rVV10 is typically 20 to 30% too narrow, by our tests.", "With spin–orbit coupling a gap in r²SCAN+rVV10 is usually too narrow, so it needn't be nearer the real one than the gap without."], "caution": "Some of these results are doubtful; see the notes after them.", "values": {"filled_shells": {"Cs 5p": {"electrons_per_atom": 6.0, "centre_eV": -8.45, "lower_mark_eV": -8.7, "upper_mark_eV": -8.3}, "Zn 3d": {"electrons_per_atom": 10.0, "centre_eV": -6.29, "lower_mark_eV": -6.4, "upper_mark_eV": -6.2}, "Te 5s": {"electrons_per_atom": 1.9, "centre_eV": -9.92, "lower_mark_eV": -10.6, "upper_mark_eV": -7.3}, "Te 5p": {"electrons_per_atom": 5.2, "centre_eV": -1.11, "lower_mark_eV": -3.3, "upper_mark_eV": -0.2}}, "shares_within_0.3_eV_of_the_valence_band_top_percent": {"Te 5p": 94, "Zn 3d": 2, "the rest": 5}, "shares_within_0.3_eV_of_the_conduction_band_bottom_percent": {"Te 5p": 22, "Te 5s": 1, "the rest": 76}, "shares_of_the_highest_filled_state_percent": {"Te 5p": 95, "Zn 3d": 2, "the rest": 3}, "shares_of_the_lowest_empty_state_percent": {"Te 5p": 18, "Te 5s": 1, "the rest": 81}}, "structure": {"cell": {"a": 7.78, "b": 15.141, "c": 7.114}, "sites": [["Cs", "8j", 0.1755, 0.3558, 0], ["Zn", "4a", 0, 0, 0.25], ["Te", "8j", 0.1779, 0.0983, 0]], "relaxed_in": "r²SCAN+rVV10", "starting_structure": "a calculated one, made by putting other elements into a structure from the Materials Project or the Crystallography Open Database and relaxing it with the learned potential PET-OMat"}, "ground_state": {"method": "r²SCAN+rVV10", "program": "our DFT code", "energy_above_hull_meV_per_atom": 0, "magnetic_order": "none"}, "notes_on_the_results": {"notes": ["The highest energy at which Cs 5p holds most of the states is −8.12 eV, and the next band begins 1.65 eV above that.", "The rest of the states lies in shells that aren't named, such as most elements' outer s, or in no orbital, as between the atoms. At the conduction-band bottom it is so large that the named shells are a poor description. Most metals' empty p shells aren't projected on, so their neighbours' counts and shares take in part of that weight."]}, "run_times": {"this_property": ["Our DFT code, r²SCAN+rVV10 single point with density of states (10 atoms, 4×4×4 k-mesh, 9×9×9 k-mesh for the density of states): 46 s on 16 vCPUs (Intel Xeon)."]}}